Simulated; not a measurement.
{"formula": "PbSe", "space_group": "Fm-3m", "property": "an insulator's quasiparticle gap, with spin–orbit coupling", "method": {"name": "G₀W₀ with spin–orbit coupling, starting from the crystal as relaxed in r²SCAN+rVV10", "program": "dft", "run_in": "G₀W₀ with spin–orbit coupling", "as_run": ["G₀W₀ from r²SCAN, by the DFT code, on the structure that r²SCAN+rVV10 relaxed in the DFT code, with the screening's full dependence on frequency and without phonons. Each band edge is then moved as spin–orbit coupling moves it in r²SCAN."], "by_quantity": ["band gap, least direct gap: G₀W₀ from r²SCAN, plus r²SCAN's shift by spin–orbit coupling"], "in_general": "One step of many-body perturbation theory corrects the band edges, usually r²SCAN's. With elements beyond Ni, each then moves as spin–orbit coupling moves it in r²SCAN. Excitons and phonons are left out. On 23 heavy-atom crystals it missed measured gaps by 0.2 eV on average and 0.9 at worst, mostly too wide. Beyond those, CsF's was 0.8 too narrow. Copper's filled d levels make gaps about 1 eV too narrow, probably partly because our basis is incomplete. The DFT code calculates the quasiparticle levels, and r²SCAN's with and without the coupling. Our own scripts extrapolate the first in plane waves and k-points, interpolate them onto the crystal's denser bands, and add the coupling's effect.", "caveats": ["No parameter was fitted to measurement, but r²SCAN is G₀W₀'s usual start here because it came nearest to measured gaps in tests, which may have included this crystal."]}, "notes": ["G₀W₀ from r²SCAN, by the DFT code, on the structure that r²SCAN+rVV10 relaxed in the DFT code, with the screening's full dependence on frequency and without phonons. Each band edge is then moved as spin–orbit coupling moves it in r²SCAN."], "structure": {"cell": {"a": 6.14}, "sites": [["Pb", "4a", 0, 0, 0], ["Se", "4b", 0.5, 0.5, 0.5]], "relaxed_in": "r²SCAN+rVV10", "starting_structure": "a measured one from the Crystallography Open Database"}, "values": {"band_gap_by_G₀W₀_plus_r²SCAN's_shift_by_spin–orbit_coupling_in_eV": 0.32, "least_direct_gap_by_G₀W₀_plus_r²SCAN's_shift_by_spin–orbit_coupling_in_eV": 0.32, "excess_of_the_least_direct_gap_over_the_band_gap_by_G₀W₀_plus_r²SCAN's_shift_by_spin–orbit_coupling_in_eV": 0}, "notes_on_the_results": {"notes": ["Band gap in G₀W₀, with spin–orbit coupling: 0.32 eV, direct, at L. Without the coupling the band gap is 0.87 eV. The steps and the error that follow are of that gap.", "In r²SCAN without rVV10, G₀W₀'s two edge states lie 0.60 eV apart. With bare exact exchange in place of r²SCAN's exchange and correlation they would lie 3.8 eV apart, so screening takes back 3.0 eV. The quasiparticles' weights Z are 0.76 at the top and 0.78 at the bottom.", "Convergence: 343 k-points, with the screening and the empty bands cut off at 100 eV, give an unconverged 0.67 eV. Extrapolating the mesh, from 128 and 343 points, changes that by +0.04 eV. Extrapolating the basis, by runs with harder PAW files and cutoffs of up to 600 eV on a coarser mesh, changes it by +0.16 eV. The numerical error is about ±0.14 eV, mostly from carrying the basis's effect from the coarser mesh to the edge states.", "With the coupling, r²SCAN's least direct gap is 0.05 eV. Its bands are taken not to be inverted, since the states on the gap's two sides don't exchange their weights on the elements."], "on_the_method": {"caveats": ["The numerical error is about ±0.14 eV, mostly from carrying the basis's effect from the coarser mesh to the edge states."], "uncertainty_of_the_calculation": {"band gap": "0.14 eV"}}}, "run_times": {"this_calculation": ["G₀W₀@r²SCAN quasiparticle energies with their ground state, 6 runs (2 atoms): from 2 s (2×2×2 k-mesh, 146 bands, 100 eV screening cutoff) to 3.2 min (2×2×2 k-mesh, 1,951 bands, 600 eV screening cutoff) on 4 vCPUs (Intel Xeon), summing to 6.0 min.", "r²SCAN+rVV10 single point with band energies (2 atoms, 7×7×7 k-mesh, bands at 24 k-points): 2 s on 4 vCPUs (Intel Xeon).", "r²SCAN single point, 2 runs (2 atoms): 1 s (6×6×6 k-mesh) and 2 s (9×9×9 k-mesh) on 4 vCPUs (Intel Xeon).", "r²SCAN single point with band energies, 3 runs (2 atoms): from 2 s (7×7×7 k-mesh, bands at 73 k-points) to 2 s (6×6×6 k-mesh, bands at 6 k-points) on 4 vCPUs (Intel Xeon), summing to 6 s.", "r²SCAN+SOC single point with band energies, 2 runs (2 atoms, 6×6×6 k-mesh): 4 s (bands at 6 k-points) and 10 s (with a search for the band edges over many further k-points) on 4 vCPUs (Intel Xeon).", "Together these used 25 vCPU-minutes."]}}